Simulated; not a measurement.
{"formula": "LiTl2GaI4", "space_group": "P2/m", "property": "effective masses", "method": {"name": "r²SCAN+rVV10 without spin–orbit coupling or phonons, as the bare bands' conductivity masses, averaged over each edge's carriers at 300 K", "program": "The DFT code and BoltzTraP2 26.3.1", "known_error": "Without spin–orbit coupling, masses in compounds of Tl, Pb, Bi, Po or At can be far off, and in our tests on two lead chalcogenides were about four times the measured ones or more."}, "notes": ["A carrier's mass is the harmonic mean over directions.", "The distance to the next band is the least at one k-point, among the states within 0.1 eV of the edge.", "Spin–orbit coupling on its heavy atoms can change the masses markedly.", "Coordinates of k are in the reciprocal axes of the conventional cell.", "The remaining notes are on the crystal's structure and ground state.", "Without spin–orbit coupling, the gap in r²SCAN+rVV10 of a halide of Tl or Pb is typically about 10% too narrow.", "With spin–orbit coupling a gap in r²SCAN+rVV10 is usually too narrow, so it needn't be nearer the real one than the gap without."], "values": {"electron_mass_mₑ": 0.33, "electron_masses_by_direction_mₑ": {"at 5° from [101]": 0.25, "along b": 0.34, "at 7° from [10−1]": 0.47}, "electron_density_of_states_mass_mₑ": 0.39, "effective_density_of_conduction_states_at_300_K_per_cm3": 6e+18, "conduction_bottom_at": "zone-boundary point k = (0.5, 0.5, −0.5)", "distance_to_the_next_conduction_band_eV": 0.01, "hole_mass_mₑ": 0.33, "hole_masses_by_direction_mₑ": {"along b": 0.27, "at 9° from c": 0.33, "at 9° from the normal to the bc plane": 0.43}, "hole_density_of_states_mass_mₑ": 0.32, "effective_density_of_valence_states_at_300_K_per_cm3": 4.5e+18, "valence_top_at": "Γ", "distance_to_the_next_valence_band_eV": 1.64}, "structure": {"cell": {"a": 7.992, "b": 4.583, "c": 8.3, "beta": 108.37}, "sites": [["Li", "1a", 0, 0, 0], ["Tl", "1f", 0, 0.5, 0.5], ["Tl", "1g", 0.5, 0, 0.5], ["Ga", "1e", 0.5, 0.5, 0], ["I", "2m", 0.247, 0, 0.7793], ["I", "2n", 0.2274, 0.5, 0.2149]], "relaxed_in": "r²SCAN+rVV10", "starting_structure": "a calculated one from the Alexandria database"}, "ground_state": {"method": "r²SCAN+rVV10", "program": "dft", "energy_above_hull_meV_per_atom": 73, "magnetic_order": "none"}, "run_times": {"this_property": ["r²SCAN+rVV10 single point with band energies, 6 runs (8 atoms, 32 k-points): from 8 s (bands at 63 k-points) to 19 s (bands at 320 k-points) on 16 vCPUs (Intel Xeon), summing to 85 s.", "BoltzTraP2, band interpolation and Boltzmann transport (8 atoms, 3 bands, 613 irreducible k-points): 24 s on 4 vCPUs (Intel Xeon).", "Together these used 24 vCPU-minutes."]}}